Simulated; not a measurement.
{"formula": "Ba4OSe2S", "space_group": "Imma", "property": "relaxed structure and formation energy", "method": {"name": "r²SCAN+rVV10", "program": "dft"}, "notes": ["A learned potential took the relaxation's first steps, and DFT finished it. No distortion of lower symmetry was looked for, except any that an order of spins or orbitals brings, so the crystal may be unstable against one.", "The hull is built from a list of measured and predicted phases of these elements, in the same method. Most of those were relaxed by a learned potential and then loosely by DFT, which in a few left the potential's cell as it was.", "A label such as Ba1 counts that element's sites, in the structure's order.", "Our list of phases has no other structure of this formula, so none was compared.", "The gap in r²SCAN+rVV10 is typically 20 to 30% too narrow, by our tests."], "structure": {"cell": {"a": 8.932, "b": 8.907, "c": 12.536}, "sites": [["Ba", "8h", 0, 0.0202, 0.2527], ["Ba", "8i", 0.2446, 0.25, 0.4786], ["O", "4c", 0.25, 0.25, 0.25], ["Se", "4a", 0, 0, 0], ["Se", "4d", 0.25, 0.25, 0.75], ["S", "4b", 0, 0, 0.5]], "relaxed_in": "r²SCAN+rVV10", "before_relaxation": {"source": "a calculated one from the Alexandria database", "space_group": "Imma", "cell": {"a": 9.036, "b": 9.042, "c": 12.696}, "sites": [["Ba", "8h", 0, 0.0182, 0.2527], ["Ba", "8i", 0.2446, 0.25, 0.4798], ["O", "4c", 0.25, 0.25, 0.25], ["Se", "4a", 0, 0, 0], ["Se", "4d", 0.25, 0.25, 0.75], ["S", "4b", 0, 0, 0.5]]}}, "values": {"formation_energy_eV_per_atom": -2.403, "energy_above_hull_meV_per_atom": 115, "cohesive_energy_eV_per_atom": 4.93, "band_gap_eV": 2.01, "gap_is_direct": true, "least_direct_gap_eV": 2.01, "density_g_per_cm3": 5.03, "volume_Å3_per_atom": 31.17, "magnetic_order": "none", "dimensions_of_bonding": 3, "is_polar": false, "nearest_neighbours_Å": {"Ba–O": 2.87, "Ba–S": 3.11, "Ba–Se": 3.17}, "neighbours": {"Ba1": "2 O at 3.03 Å, 1 S at 3.11 Å and 3 Se (1 at 3.17 and 2 at 3.28 Å) [BaO₂SSe₃ octahedron, angles 86 to 95°]", "Ba2": "1 O at 2.87 Å, 2 S at 3.13 Å and 3 Se (2 at 3.20 and 1 at 3.40 Å) [BaOS₂Se₃ octahedron, angles 85 to 96°]", "O": "6 Ba (2 at 2.87 and 4 at 3.03 Å)", "Se1": "6 Ba (2 at 3.17 and 4 at 3.20 Å)", "Se2": "6 Ba (4 at 3.28 and 2 at 3.40 Å)", "S": "6 Ba (2 at 3.11 and 4 at 3.13 Å)"}, "lowest_mixture_of_other_formulas": [{"formula": "BaSe", "space_group": "Fm-3m", "share_of_atoms": 0.5, "formation_energy_eV_per_atom": -2.395, "structure_is_from": "the Materials Project"}, {"formula": "BaO", "space_group": "Fm-3m", "share_of_atoms": 0.25, "formation_energy_eV_per_atom": -2.831, "structure_is_from": "the Materials Project"}, {"formula": "BaS", "space_group": "Fm-3m", "share_of_atoms": 0.25, "formation_energy_eV_per_atom": -2.448, "structure_is_from": "the Materials Project"}], "energy_above_that_mixture_meV_per_atom": 115}, "notes_on_the_results": {"notes": ["Through its 2 O, 3 Se and 1 S, Ba1 shares edges with 12 Ba, and corners with 6 Ba (Ba–O/S/Se–Ba 180°). Through its 1 O, 3 Se and 2 S, Ba2 shares edges with 12 Ba, and corners with 6 Ba (Ba–O/S/Se–Ba 180°).", "The formation energy is relative to bcc Ba, O₂ molecules, trigonal Se and orthorhombic S₈.", "No moments survive from a start with parallel spins.", "The band gap is direct, at Γ."], "on_the_method": {"known_error": "On compounds with a large volume per atom in our tests, it missed measured formation enthalpies by 0.06 eV per atom and volumes by 1.7% on average. Its competing phases and elements may have used any of our builds. Put on one zero, their energies agreed within 0.13 meV per atom in nine of ten, but about one magnetic run in fifty ended in another state."}}, "run_times": {"relaxation_and_ground_state": ["The learned potential PET-MAD, first guess at the structure, which DFT may not use (16 atoms): 10 s on 4 vCPUs (AMD EPYC).", "r²SCAN+rVV10 single point, 2 runs (16 atoms): 22 s (3×3×3 k-mesh, spin-polarised) and 24 s (72 k-points) on 4 vCPUs (AMD EPYC).", "r²SCAN+rVV10 relaxation (16 atoms, 3×3×3 k-mesh, 5 steps): 10 s on 16 vCPUs (AMD EPYC).", "r²SCAN+rVV10 single point with band energies (16 atoms, 3×3×3 k-mesh, bands at 55 k-points): 15 s on 16 vCPUs (AMD EPYC).", "r²SCAN+rVV10 single point with band energies (16 atoms, 3×3×3 k-mesh, bands at 4 k-points): 17 s on 4 vCPUs (AMD EPYC).", "Together these used 12 vCPU-minutes."]}}